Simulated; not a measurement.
{"formula": "HfMo4", "space_group": "C2/m", "property": "orbital make-up of the electronic states", "method": {"name": "r²SCAN, with Löwdin's projections of the states", "program": "our DFT code", "known_error": "In our tests on 61 crystals, our DFT code and VASP agreed within 0.05 eV on a centre and 1 point on a share nine times in ten, but another choice of orbitals often changes a share by 10 to 60% of itself, and typically moves a centre by 0.1 eV, or by 0.3 for an early metal's d and 0.7 for a metal's p."}, "notes": ["Our DFT code projects the states on free atoms' orbitals, made orthogonal by Löwdin's method, and our own script averages over energy, so counts and shares are approximate.", "A shell's centre is the mean energy of the middle 80% of its filled states, over all its element's atoms, and its marks are the means around their 10% and 90% points. Its count includes its share of the bonds, so a formally empty shell has one too.", "Energies are from the Fermi level, and states are counted down to −17 eV. A shell may have gaps between its marks, so its centre is a mean and needn't be a level. Weight in a distant band can pull a mark far out, and the centre too.", "Densities of states are of both spins, and are converged to about 5%, except beside narrow peaks and in dips. Those at the Fermi level are averaged over about 0.1 eV, so beside a steep edge they take in its tail.", "The rest of the states lies in shells that aren't named, such as most elements' outer s, or in no orbital, as between the atoms. Most metals' empty p shells aren't projected on, so their neighbours' counts and shares take in part of that weight.", "These states are calculated without spin–orbit coupling, which would split Hf 5d."], "values": {"filled_shells": {"Hf 5d": {"electrons_per_atom": 3.1, "centre_eV": -2.11, "lower_mark_eV": -4.1, "upper_mark_eV": -0.4}, "Mo 4d": {"electrons_per_atom": 5.2, "centre_eV": -2.45, "lower_mark_eV": -4.2, "upper_mark_eV": -0.8}}, "states_at_the_fermi_level_per_eV_per_atom": 0.54, "mean_states_per_eV_per_atom_in_ranges_from_the_fermi_level": {"−1.5 to 0 eV": 1.01, "−0.3 to 0 eV": 0.65, "0 to 0.3 eV": 0.52, "0 to 1.5 eV": 0.72}, "shares_at_the_fermi_level_percent": {"Mo 4d": 64, "Hf 5d": 19, "the rest": 17}, "states_at_the_fermi_level_per_eV_per_atom_of_its_element": {"Hf 5d": 0.51, "Mo 4d": 0.43}}, "structure": {"cell": {"a": 13.088, "b": 4.462, "c": 2.861, "beta": 97.99}, "sites": [["Hf", "2a", 0, 0, 0], ["Mo", "4i", 0.2019, 0, 0.7894], ["Mo", "4i", 0.3942, 0, 0.5809]], "relaxed_in": "r²SCAN", "starting_structure": "a calculated one from the Alexandria database"}, "ground_state": {"method": "r²SCAN", "program": "our DFT code", "energy_above_hull_meV_per_atom": 95, "magnetic_order": "none"}, "notes_on_the_results": {"notes": ["Within 1.5 eV of the Fermi level the density of states, per eV and atom and averaged over about 0.1 eV, is highest (1.40) at −1.20 eV. Within 1.5 eV of the Fermi level it is lowest (0.51) at +0.10 eV."]}, "run_times": {"this_property": ["Our DFT code, r²SCAN single point with density of states (5 atoms, 972 k-points, 5,888-point k-mesh for the density of states): 26 s on 16 vCPUs (AMD EPYC)."]}}